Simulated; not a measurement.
{"formula": "SrPbMn2Cl8", "space_group": "I-4m2", "property": "magnetic ordering temperature, exchange couplings and magnons", "method": {"name": "r²SCAN+U+rVV10 (U = 1.7 eV on Mn) fit to collinear orders' energies, with a classical Monte Carlo", "program": "The DFT code and UppASD 6.0.2", "known_error": "On oxides and fluorides with a U it was mostly too low, and came within a quarter of the measured ordering temperature for 7 of 9 in our first test but only 1 of 11 in a second, where it gave 0.1 to 2 times the measured one, and it was far too high for a ferromagnetic iodide."}, "notes": ["These values belong to the calculated collinear order, which may well not be the real one, and another order would have others.", "The couplings are from the energies of collinear orders, with the relaxed crystal held. 14 runs were made, in cells of up to 24 atoms. The k-meshes have 16 to 27 points.", "The model leaves out anisotropy, which can hold a collinear order against a small gain.", "The Curie–Weiss temperature is much rougher than an ordering temperature, and can have the wrong sign where couplings compete.", "A coupling's neighbours are the number of such pairs that an atom of its first site has, on average.", "With the same couplings, quantum spins S would have mean-field and Curie–Weiss temperatures (S + 1)/S times as large as these classical ones.", "With a U the couplings and magnons may still be too strong. Classical spins order too low, which can hide that in the temperature.", "An element's sites are numbered as they come in the structure.", "The values leave out spin–orbit coupling.", "The remaining notes are on the crystal's structure and ground state.", "In our tests on five chlorides and bromides, the gap in r²SCAN with a U was up to 1.5 eV too narrow.", "With spin–orbit coupling a gap in r²SCAN+U+rVV10 is usually too narrow, so it needn't be nearer the real one than the gap without.", "r²SCAN+U+rVV10 can choose the wrong magnetic order, or give one to a crystal that really has none."], "caution": "Some of these results are doubtful; see the notes after them.", "structure": {"cell": {"a": 9.207, "c": 8.392}, "sites": [["Sr", "2a", 0, 0, 0], ["Pb", "2c", 0, 0.5, 0.25], ["Mn", "2b", 0, 0, 0.5], ["Mn", "2d", 0, 0.5, 0.75], ["Cl", "8i", 0.1873, 0, 0.691], ["Cl", "8i", 0.3122, 0, 0.0597]], "relaxed_in": "r²SCAN+U+rVV10 (U = 1.7 eV on Mn)", "starting_structure": "a calculated one from the Alexandria database"}, "values": {"curie_temperature_K": null, "mean_field_temperature_K": null, "curie_weiss_temperature_K": -6.8, "model_keeps_the_order": false, "magnon_bandwidth_meV": null, "mean_spins_with_what_they_induce_μB": {"Mn1": 5.0, "Mn2": 5.0}, "chief_couplings": [{"pair": "Mn1–Mn2", "distance_Å": 5.06, "neighbours": 4, "spins": "opposed", "J_meV": -0.07}, {"pair": "Mn1–Mn2", "distance_Å": 7.8, "neighbours": 4, "spins": "opposed", "J_meV": -0.15}, {"pair": "Mn1–Mn1", "distance_Å": 7.75, "neighbours": 8, "spins": "parallel", "J_meV": -0.05}, {"pair": "Mn1–Mn1", "distance_Å": 9.21, "neighbours": 4, "spins": "parallel", "J_meV": -0.24}, {"pair": "Mn2–Mn2", "distance_Å": 7.75, "neighbours": 8, "spins": "parallel", "J_meV": -0.02}, {"pair": "Mn2–Mn2", "distance_Å": 8.39, "neighbours": 2, "spins": "parallel", "J_meV": -0.18}]}, "ground_state": {"method": "r²SCAN+U+rVV10", "program": "dft", "energy_above_hull_meV_per_atom": 85, "magnetic_order": "ferrimagnetic"}, "notes_on_the_results": {"notes": ["They are fitted to E = −Σ J e·e over pairs of unit vectors, so a positive J favours parallel spins. There are 7 couplings, out to 9.2 Å, which take in those of longer bonds. Of the couplings, 1 is too small to tell from none, and taken as none. The fit has no separate term for one bond within that reach, at 9.21 Å, so its coupling is either missing or taken in by others. The fit misses the energies by 0.02 meV per spin, where those energies span 1.1 meV per spin. One of the orders lies 0.19 meV per spin below the calculated order.", "All of one atom's couplings add up to: Mn1 −0.45, Mn2 +0.38 meV. In such a sum each counts as positive where it favours this order. In the model, parallel spins lie 0.86 meV per spin above this order, with the structure held.", "Cooled in UppASD, the model ends in a spiral or canted state, 0.36 meV per spin below this order. In that state the Mn1–Mn2 pairs at 7.80 Å that are opposed in this order have a mean cosine of −0.15, and the Mn1–Mn1 pairs at 9.21 Å that are parallel in this order have a mean cosine of −0.94.", "In a classical Monte Carlo (UppASD) the cooled state orders at 1.6 K, against 3.7 K in mean field. Since that state isn't the collinear order that was calculated, neither of its temperatures is given as a value. The order's stiffness depends on distant couplings, which stand in for all longer ones, so the Monte Carlo's figure is rough.", "The remaining notes are on the crystal's structure and ground state.", "Its opposed Mn moments are equal, as in an antiferromagnet, and it counts as ferrimagnetic only because no symmetry relates their sites."]}, "run_times": {"this_property": ["r²SCAN+U+rVV10 single point, 2 runs (12 atoms, 3×3×3 k-mesh, spin-polarised): 40 to 41 s each on 4 vCPUs (Intel Xeon).", "r²SCAN+U+rVV10 single point, 12 runs (24 atoms, spin-polarised): from 10 s to 31 s (both of those: 18 k-points) on 16 vCPUs, summing to 3.5 min.", "UppASD, classical Heisenberg Monte Carlo temperature scan with the model's ground state (2 spins and 19 couplings per cell, supercells of some thousands of spins): 19 s on 16 vCPUs (Intel Xeon).", "Together these used 66 vCPU-minutes."]}}